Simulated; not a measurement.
{"property": "capture of carriers at a defect's level", "host": "β-Ga₂O₃", "formula": "Ga2O3", "space_group": "C2/m", "defect": "Al on a site of Ga next to Fe on a site of Ga", "symbol": "Al_Ga–Fe_Ga", "level": "(0/-1)", "lies_on": "site 2 of Ga's 2 kinds (6 O at a mean 2.00 Å in the crystal) and site 2 of Ga's 2 kinds (6 O at a mean 2.00 Å in the crystal)", "series": ["Capture at the levels of Al_Ga–Fe_Ga in β-Ga₂O₃", "Capture at the (0/-1) level of Al_Ga in β-Ga₂O₃, alone and with a neighbouring defect", "Capture at the (0/-1) level of Fe_Ga in β-Ga₂O₃, alone and with a neighbouring defect"], "method": "Every value is calculated by DFT, and not measured, in our plane-wave PAW DFT code. Each is under its method's name: the screened hybrid HSE06; DD-r²SCAN, which is r²SCAN with a share of 1/ε∞ = 0.265 of unscreened exact exchange; the middle-range hybrid HISS; or plain r²SCAN, whose gap is too narrow. The cell has 170 sites, on r²SCAN's lattice, with one mean-value k-point and smooth cutoffs centred on 510 eV (HSE06 and HISS) and 540 eV (DD-r²SCAN and r²SCAN). Each charge's start came from a search of many sites, shapes and spins in r²SCAN and HSE06, on an earlier build. HSE06 relaxed those starts. To find two states that a downhill path joins, one charge's structure is then given the other charge and relaxed. Each method relaxed both states at those spins, and followed each along the line through the minima, with closed shells kept unpolarised. Lower electronic states were searched for at both minima's structures, and not at the other points. The points take a looser SCF tolerance than the default, which moved a test's energy by under 0.2 meV. Where the carrier leaves its orbital on the defect, the difference of the two curves is extended as a straight line. Levels have Kumagai and Oba's correction (Phys. Rev. B 89, 195205), and count from that method's own band edges. The ions beyond the cell are added, as a second vibration that a point charge displaces, to the relaxation energies, Huang–Rhys factors, light, barriers and cross-sections. Cross-sections follow Alkauskas, Yan and Van de Walle (Phys. Rev. B 90, 075202), on each method's anharmonic curves. All take HSE06's electron–phonon coupling with the bands within 26 meV of the edge, uncorrected for the cell's charge, and a point charge's Sommerfeld factor at HSE06's harmonic mean mass. That analysis is by our own code. There is no spin–orbit coupling, dispersion term, vibrational entropy or narrowing of the gap by vibrations.", "lab_check": {"result": "This kind missed most of the marks that were set before it was compared with measurements. Only its levels passed. The figures are HSE06's, mostly for Si, Ge and GaN, and no gate oxide or silicon nitride was checked.", "levels": "Passed in HSE06 and DD-r²SCAN, and missed in the other two. 55 of 57 were found, and missed by 0.13 eV on average (10% of the gap), and by up to 0.67. DD-r²SCAN's missed by 0.13, HISS's by 0.18 and r²SCAN's by 0.28. Differences within a host missed by 0.14 eV, which is 90% of their mean size, though those over 0.2 eV had the right sign in 93% of pairs. The only three in oxides (Ga₂O₃ and ZnO) were all about 0.4 eV too shallow (34 to 71% of their depth). HSE06's gaps of GaN and AlN are 8% too narrow, and the other hybrids' 5 to 16% too wide. Oxides' gaps may be further off.", "relaxation_energies": "Missed. 20 were too large by 0.17 eV on average (53% of the measured mean), as an offset and not a factor, and the other hybrids' were larger still. In GaN about 0.07 eV of that comes from how the measured ones are defined. Changes within a host were good to 28%, and those over 0.1 eV had the right sign in 96% of pairs. Ten phonon energies were 37% too low, largely as they leave out the ions beyond the cell.", "light": "Missed. All 16 energies were too low, by 0.45 eV on average (17%; DD-r²SCAN's missed by 12% and HISS's by 11%) and by up to 1.3 in ZnO, though changes over 0.2 eV within a host all had the right sign. Ten widths in GaN were within 11% on average, but their order was unreliable.", "cross_sections": "Missed badly. 30 of 44 got a value. The 16 that release under three times their relaxation energy were off by a median factor of 10, and by up to 10⁵. The other 14 were off by a median factor of about 6,000, and by up to 10¹⁰ or more, nearly all too low, as were all 7 at attractive centres.", "barriers": "Missed. The cross-sections' own had a value for only 11, which missed by 0.02 eV on average, or as much as their size. Of the 16 classical barriers on the curves, 8 were under 0.1 eV, and the rest were 0.12 to 2.3 eV. So a high barrier or a small cross-section here doesn't show that the real capture is slow."}, "known_error": "A random sample, of 69 levels of 25 defects, was repeated in HSE06 in a cell about twice as large, at one k-point. In gaps over 2 eV the levels moved by 0.3% of the gap on average, the relaxation energies by 1.5% of their mean and the barriers by 5% of theirs. In narrower gaps those were 1.3%, 7% and 27%, the last mostly in a few cases. Cross-sections typically moved under twofold, but at worst by over 10⁵ (in Ge). By the later, fuller set of those repeats, about one in nine distances between the minima, and one in seven Huang–Rhys factors, moved by 10% or more. Searching 26 crossings in all coordinates changed their barriers by about 20% of their mean, and lowered 5 by over 0.1 eV. In a small cell, VASP's HSE06 repeated 172 sums of the two relaxation energies to 0.3% of their mean in the wider gaps, and to 0.5% in the narrower. In one more it ended in another electronic state, and was 55% higher. A barrier that rests on an extended curve is rough. Searching 61 defects again, with three times the random moves, found a lower state at 7 of their 183 stable charges (4%).", "definitions": "Q is the mass-weighted distance along the straight line from the higher charge's minimum (x = 0) to the lower's (x = 1). A charge's relaxation energy is its energy at the other's structure above its own minimum. Its phonon energy is from the cell's curvature along Q about that minimum, and its Huang–Rhys factor counts the phonons in its relaxation. A barrier on the curves is the least classical energy at which the two states meet, with the carrier at its band's edge. Tunnelling or a crossing off the line can make a real activation energy far lower, and a repulsive centre's field adds to it. Marcus's is (released − λ)²/4λ, for the mean relaxation energy λ, where the two are within twofold. A capture is inverted if it releases more than the final charge's relaxation energy. Light's energies are vertical ones, between the level and that band's edge. They're given where they lie in the gap and both charges keep the carrier on the defect, and don't show that it glows. A width is at half height, for a Gaussian. It takes one vibration along the line for all those in the cell, and so is narrower than they would give wherever soft and stiff ones both take part. A cross-section is for direct capture by many phonons alone, into one final structure, and is the coefficient over √(3kT/m), with the density-of-states mass. It leaves out capture through excited or hydrogen-like states, other vibrations, Auger capture and light, so a real one can be far larger. The carrier is taken to be in its band, though many oxides trap holes by themselves. A host's atom between the sites, with an empty site beside it, has sometimes just swung aside by about 1 Å, with its bonds whole. A small v is a vacancy.", "notes_with_values_in_HSE06_unless_they_name_another_method": ["In this host HSE06 traps a hole with no defect, about 0.24 eV from its band's edge. So a defect binds one only by as much as its level is deeper than that.", "Some of these results are doubtful; see the notes after them."], "band_gap_eV": {"HSE06": 4.21, "DD-r²SCAN": 5.54, "HISS": 5.39, "r²SCAN": 3.02}, "level_above_valence_band_eV": {"HSE06": 3.73, "DD-r²SCAN": 4.54, "HISS": 4.05, "r²SCAN": 3.15}, "distance_between_the_minima_u½Å": {"HSE06": 1.44, "DD-r²SCAN": 1.47, "HISS": 1.47, "r²SCAN": 1.33}, "longest_move_of_an_atom_Å": {"HSE06": 0.14, "DD-r²SCAN": 0.14, "HISS": 0.14, "r²SCAN": 0.12}, "part_of_each_relaxation_energy_from_ions_beyond_the_cell_eV": 0.3, "states": [{"charge": 0, "net_spin_μB": 5, "structure_in_HSE06": "One Al lies on a 6-fold site of Ga, with 6 O at 1.89 to 2.00 Å. One Fe lies on a 6-fold site of Ga, with 6 O at 1.95 to 2.14 Å. Those two atoms are 3.03 Å apart.", "relaxation_energy_eV": {"HSE06": 0.98, "DD-r²SCAN": 1.05, "HISS": 1.08, "r²SCAN": 0.8}, "phonon_energy_meV": {"HSE06": 54, "DD-r²SCAN": 56, "HISS": 57, "r²SCAN": 50}, "Huang_Rhys_factor": {"HSE06": 16.0, "DD-r²SCAN": 17.0, "HISS": 17.0, "r²SCAN": 14.0}}, {"charge": -1, "net_spin_μB": 4, "structure_in_HSE06": "One Al lies on a 6-fold site of Ga, with 6 O at 1.83 to 2.04 Å. One Fe lies on a 6-fold site of Ga, with 6 O at 2.00 to 2.24 Å. Those two atoms are 3.03 Å apart.", "relaxation_is_a_rough_one_from_an_extended_curve_in": "r²SCAN", "relaxation_energy_eV": {"HSE06": 0.95, "DD-r²SCAN": 1.02, "HISS": 1.05, "r²SCAN": 0.65}, "phonon_energy_meV": {"HSE06": 50, "DD-r²SCAN": 51, "HISS": 52, "r²SCAN": 40}, "Huang_Rhys_factor": {"HSE06": 17.0, "DD-r²SCAN": 18.0, "HISS": 18.0, "r²SCAN": 13.0}}], "electron_capture": {"reaction": "Al_Ga–Fe_Ga(0) + e⁻ → Al_Ga–Fe_Ga(-1)", "centre": "neutral", "energy_released_eV": {"HSE06": 0.48, "DD-r²SCAN": 1.0, "HISS": 1.34, "r²SCAN": -0.13}, "barrier_on_the_curves_eV": {"HSE06": 0.06, "DD-r²SCAN": 0.0, "HISS": 0.02}, "Marcus's_barrier_eV": {"HSE06": 0.06, "DD-r²SCAN": 0.0, "HISS": 0.02, "r²SCAN": 0.25}, "emitted_light_eV": {"HISS": 0.29}, "absorbed_light_that_frees_the_carrier_eV": {"HSE06": 1.46, "DD-r²SCAN": 2.05, "HISS": 2.42, "r²SCAN": 0.67}, "doubts_on_the_cross_section": "With the coupling at Al_Ga–Fe_Ga(0) instead, HSE06 gives 7.3e-17 cm².", "direct_multiphonon_cross_section_at_300_K_cm²": {"HSE06": 7e-18, "DD-r²SCAN": 5.8e-17, "HISS": 3.9e-17, "r²SCAN": 3e-21}, "its_range_among_the_hybrids_in_decades": 0.9, "in_HSE06": {"coupling_eV_per_u½Å": 0.0049, "coupling_taken_at": "Al_Ga–Fe_Ga(-1)", "Sommerfeld_factor_at_300_K": 1.0, "coefficient_at_300_K_cm³_per_s": 1.6e-10, "cross_section_cm²": {"150 K": 7.7e-18, "450 K": 7.2e-18}, "its_activation_energy_near_300_K_eV": 0.0}}, "hole_capture": {"reaction": "Al_Ga–Fe_Ga(-1) + h⁺ → Al_Ga–Fe_Ga(0)", "centre": "attractive", "energy_released_eV": {"HSE06": 3.73, "DD-r²SCAN": 4.54, "HISS": 4.05, "r²SCAN": 3.15}, "barrier_on_the_curves_eV": {"DD-r²SCAN": "over 2.5"}, "Marcus's_barrier_eV": {"HSE06": 1.99, "DD-r²SCAN": "over 2.5", "HISS": 2.11, "r²SCAN": 2.03}, "emitted_light_eV": {"HSE06": 2.75, "DD-r²SCAN": 3.49, "HISS": 2.97, "r²SCAN": 2.35}, "its_width_at_0_K_eV": {"HSE06": 0.57, "DD-r²SCAN": 0.59, "HISS": 0.6, "r²SCAN": 0.54}, "absorbed_light_that_frees_the_carrier_eV": {"HISS": 5.1}, "doubts_on_the_cross_section": "In HSE06 the capture releases over three times its relaxation energy, where one vibration gives far too little, and other routes usually take over. An attractive centre often captures much faster through its hydrogen-like states.", "direct_multiphonon_cross_section_at_300_K_cm²": {"HSE06": "under 1e-24", "DD-r²SCAN": "under 1e-24", "HISS": "under 1e-24", "r²SCAN": "under 1e-24"}, "in_HSE06": {"coupling_eV_per_u½Å": 0.004, "coupling_taken_at": "Al_Ga–Fe_Ga(0)", "Sommerfeld_factor_at_300_K": 28.0}}, "agreement_between_methods": {"the_level_lies": {"in the gap's upper half": "HSE06, DD-r²SCAN and HISS", "outside the gap": "r²SCAN"}, "the_lower_barrier_on_the_curves_is": {"the electron's": "HSE06, DD-r²SCAN, HISS and r²SCAN"}, "the_electron's_capture_is": {"not inverted": "HSE06, DD-r²SCAN and r²SCAN", "inverted": "HISS"}, "the_hole's_capture_is": {"inverted": "HSE06, DD-r²SCAN, HISS and r²SCAN"}, "range_of_λ_among_the_hybrids_as_percent_of_its_mean": 10}, "atoms_in_HSE06": {"orbital_that_takes_the_carrier": "By Löwdin's projections at x = 0.5 and one k-point, which can make like atoms differ, it has 94% on Fe1 (mostly d), and 0% on the half of the atoms that is furthest from the defect.", "bonds_and_near_distances_that_change_most_Å_from_0_to_-1": ["O6–Fe1 1.958 → 2.081", "O3–Fe1 1.959 → 2.081", "O10–Fe1 2.137 → 2.235", "O7–Fe1 2.133 → 2.230", "Ga1–O6 1.949 → 1.889", "O3–Al1 1.889 → 1.829"], "columns": "atom | place at x = 0, in Å from the defect's middle | move to x = 1, in Å | moments at x = 0 and 1, in μB | Bader charges likewise", "nearest_atoms": ["Al1 | 0.00 -1.51 0.03 | 0.01 0.00 -0.01 | 0.01 0.01 | 2.59 2.59", "Fe1 | 0.00 1.51 -0.03 | 0.00 0.00 0.00 | 4.24 3.63 | 1.97 1.47", "O1 | 0.32 -2.97 -1.13 | -0.01 -0.03 0.01 | 0.00 0.00 | -1.44 -1.44", "O2 | -1.86 -1.50 -0.31 | -0.01 -0.01 0.00 | 0.00 0.00 | -1.43 -1.43", "O3 | 0.32 -0.07 -1.14 | 0.07 -0.11 -0.03 | 0.14 0.05 | -1.42 -1.46", "O4 | 1.85 -1.51 0.66 | 0.02 -0.04 0.01 | 0.00 0.00 | -1.43 -1.43", "O5 | -1.93 1.53 -0.34 | -0.04 0.00 -0.02 | 0.11 0.07 | -1.32 -1.35", "O6 | 0.35 3.07 -1.17 | 0.08 0.11 -0.03 | 0.14 0.05 | -1.32 -1.35", "O7 | -0.16 -0.06 1.40 | 0.01 -0.11 0.03 | 0.07 0.04 | -1.42 -1.44", "O8 | -0.17 -2.98 1.39 | 0.00 -0.04 0.00 | 0.00 0.00 | -1.42 -1.42", "O9 | 1.91 1.53 0.70 | 0.04 0.00 0.05 | 0.09 0.05 | -1.34 -1.36", "O10 | -0.15 3.07 1.42 | 0.01 0.11 0.03 | 0.07 0.03 | -1.34 -1.35", "Ga1 | 0.00 4.58 0.01 | 0.01 -0.01 -0.01 | 0.01 0.00 | 2.05 2.05"]}, "curves_in_HSE06": {"columns": "x | Q in u½Å | the cell's energy in eV above its own minimum, of Al_Ga–Fe_Ga(0) | of Al_Ga–Fe_Ga(-1). Brackets mark a point that the curve leaves out, as one charge's electrons are changing their state there or before it, and a dash one that wasn't obtained.", "points": ["-1.76 | -2.54 | 2.615 | –", "-1.32 | -1.90 | 1.414 | –", "-0.88 | -1.27 | 0.613 | –", "-0.44 | -0.64 | 0.149 | (1.310)", "0.00 | 0.00 | 0.000 | 0.649", "0.25 | 0.36 | 0.045 | 0.361", "0.50 | 0.72 | 0.177 | 0.159", "0.75 | 1.08 | 0.390 | 0.039", "1.00 | 1.44 | 0.681 | 0.000", "2.00 | 2.88 | 2.530 | 0.589", "2.56 | 3.69 | 3.971 | 1.387", "3.16 | 4.56 | 5.799 | 2.585"]}, "host_crystal": {"primitive_cell_Å": ["0.0000 3.0398 0.0000", "-1.3888 0.0000 5.6410", "6.1283 -1.5199 0.0022"], "supercell_matrix": [[-2, -2, -1], [-4, 1, 0], [1, -1, -2]], "nearest_image_Å": 12.6, "means_over_directions_in_r²SCAN": {"optical_permittivity": 3.78, "static_permittivity": 11.0, "mean_longitudinal_optical_phonon_meV": 80}, "masses_of_one_band_and_valley_in_HSE06": {"electron": {"density_of_states": 0.27, "harmonic_mean": 0.27}, "hole": {"density_of_states": 3.7, "harmonic_mean": 3.6}}}, "notes_on_the_results": {"notes_with_values_in_HSE06_unless_they_name_another_method": ["In r²SCAN the level lies outside the gap, so one of the two charges would give up its carrier to a band."]}, "run_times": ["HSE06 relaxation and search for lower electronic states in our DFT code, 3 runs (170 atoms): 35 to 55 s each on one H100.", "HSE06 in our DFT code: both charges' relaxations, the points of both curves, and the searches for lower electronic states (170 atoms): 292 s on one H100.", "HSE06 relaxation of the perfect supercell, and band edges in the primitive cell, in our DFT code (170 atoms): 19 s on one H200.", "HSE06 electron–phonon couplings with the band edges in our DFT code (170 atoms): 228 s on one H100.", "DD-r²SCAN in our DFT code: both charges' relaxations, the points of both curves, and the searches for lower electronic states (170 atoms): 436 s on one H100.", "DD-r²SCAN relaxation of the perfect supercell, and band edges in the primitive cell, in our DFT code (170 atoms): 17 s on one H200.", "HISS in our DFT code: both charges' relaxations, the points of both curves, and the searches for lower electronic states (170 atoms): 381 s on one H100.", "HISS relaxation of the perfect supercell, and band edges in the primitive cell, in our DFT code (170 atoms): 51 s on one H200.", "r²SCAN in our DFT code: both charges' relaxations, the points of both curves, and the searches for lower electronic states (170 atoms): 1,542 s on 32 vCPUs (Intel Xeon 6975P-C).", "r²SCAN relaxation of the perfect supercell, and band edges in the primitive cell, in our DFT code (170 atoms): 20 s on 32 vCPUs (AMD EPYC)."]}